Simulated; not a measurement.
{"formula": "La6WO12", "space_group": "R-3", "property": "point defect", "of": {"defect": "Cl on O's site", "site": ["O", "18f", 0.04, 0.8649, 0.8937]}, "method": {"name": "r²SCAN supercell at one k-point, searched from several starting structures in PBEsol, relaxed in VASP, given its energies by single points in our DFT code, corrected for its size, and set against HSE06's band edges", "program": "VASP 6.6.1 for the supercells' structures, with our DFT code for their energies, our DFT code for the band edges and the permittivity, our DFT code for the search for higher spins, and pydefect 0.10.1 for the correction", "known_error": "Twenty donors' levels were 0.15 eV from measured ones on average, but the seven deeper than 0.1 eV were 0.4 off and the worst 1.4; formation energies were 0.5 eV off for Schottky and Frenkel pairs, nearly all in halides, and a like calculation of neutral oxygen vacancies was 0.8 eV off. All those tests but the oxygen vacancies' had VASP's energies for the supercells, and not our DFT code's. For those energies the cells weren't relaxed again in our DFT code, which would usually change the energies only slightly. A capture's relaxation and emission peak are more sensitive to that."}, "notes": ["The remaining notes are on the crystal's structure and ground state.", "In a wide-gap oxide of Ti, V, Nb, Ta, Mo or W, the gap in r²SCAN is typically 0 to 15% below the measured edge of absorption, by our tests."], "caution": "Some of these results are doubtful; see the notes after them.", "structure": {"cell": {"a": 10.305, "c": 9.935}, "sites": [["La", "18f", 0.0477, 0.7916, 0.6487], ["W", "3a", 0, 0, 0], ["O", "18f", 0.0372, 0.8095, 0.4045], ["O", "18f", 0.04, 0.8649, 0.8937]], "relaxed_in": "r²SCAN", "starting_structure": "a calculated one from the Alexandria database"}, "values": {"host_band_gap_eV": 4.57, "stable_charges": null, "transition_levels": [{"charges": "+1/0", "above_valence_band_eV": 3.79, "below_conduction_band_eV": 0.78}], "formation_energy_with_fermi_level_at_valence_band_top_eV": {"+1": -1.52, "0": 2.27}, "formation_energy_with_fermi_level_in_mid_gap_eV": 0.76, "growth_for_these_energies": {"favours_the_defect": "most", "chemical_potentials_from_elements_at_0_K_eV": {"Cl": -3.08, "O": -3.64}, "in_equilibrium_with": ["elemental W", "solid LaOCl from the Materials Project"]}, "unpaired_electrons": {"+1": 0, "0": 1}, "capture_of_a_carrier": {"charge_before": 0, "captures": "hole", "zero_phonon_line_eV": 3.79, "relaxation_energy_eV": 0.97, "mean_phonon_energy_meV": 71, "huang_rhys_factor": 13.6, "classical_barrier_to_nonradiative_capture_eV": 2.04, "emission_peak_if_radiative_eV": 2.81, "emission_width_at_300_K_eV": 0.66}}, "ground_state": {"method": "r²SCAN", "program": "our DFT code", "energy_above_hull_meV_per_atom": 0, "magnetic_order": "none"}, "notes_on_the_results": {"notes": ["Charges from +1 to −1 were calculated, in a supercell of 57 atoms whose images lie 9.9 Å apart. There, at one mean-value k-point, away from Γ, VASP relaxed ten defect structures with PBEsol, and then, with r²SCAN, the best at each charge that the defect held. A relaxation stops, often at its first step in the second functional, once it is predicted to gain under 4 meV more in the first or 8 meV in the second, and that gain is counted. One that runs out of steps may have up to 50 meV left. The size correction (after Kumagai and Oba) uses a static permittivity of 20 to 29 by axis. Of two sites it is on the one that is lowest at a charge of +1, by 0.89 eV in PBEsol. Its other charges were started only there, and on another site its levels may differ.", "Aligned by the mean electrostatic potential, HSE06's valence-band top lies 0.66 eV below r²SCAN's, and its conduction-band bottom 0.42 eV above r²SCAN's, whose gap is 3.49 eV with the supercell's settings. These values leave out spin–orbit coupling, which narrows the ground state's gap by 0.10 eV. Unless it is said below, a deep level stays put while those edges move, so its depth changes by that edge's shift.", "The formation energies and levels are from single points in our DFT code with r²SCAN, at the same k-point, on the structures that VASP relaxed: the perfect cell's and the defect's at charges of +1, 0 and −1. The elements' energies are our DFT code's too, as the chemical potentials are. The structures, the spins, the orbitals that decide which states count and the relaxation that follows a capture are VASP's. So are r²SCAN's own gap and band edges above, and the energy by which the perfect crystal traps a carrier, which therefore compares only roughly with the energies here.", "At a charge of −1 the electron has a wide orbital made of the band's own states, so that electron's energy is counted from the conduction-band bottom, and moves with it from r²SCAN to HSE06. It isn't clear whether one of its orbitals shifts with a band edge from r²SCAN to HSE06, which leaves its acceptor level (between 3.87 and 4.29 eV above the valence-band top) unsettled.", "At a charge of +1, it has 1 W at 2.52 Å, 3 La at 2.74 to 2.95 Å and 4 O at 2.86 to 3.01 Å, where O had 1 W at 1.95 Å, 3 La at 2.56 to 2.77 Å and 4 O at 2.67 to 2.84 Å, and lies 0.3 Å off the site. At a charge of 0, with one unpaired electron and 81% of the atoms' spin on one W, it has 1 W at 2.49 Å, 3 La at 2.74 to 2.95 Å and 2 O at 2.85 to 2.98 Å, where O had 1 W at 1.95 Å, 3 La at 2.56 to 2.77 Å and 2 O at 2.67 Å, and lies 0.3 Å off the site. At a charge of −1, with two unpaired electrons and 82% of the atoms' spin on two W, it has 1 W at 2.48 Å, 3 La at 2.73 to 2.97 Å and 3 O at 2.89 to 2.93 Å, where O had 1 W at 1.95 Å, 3 La at 2.56 to 2.77 Å and 3 O at 2.67 to 2.84 Å, and lies 0.3 Å off the site.", "Where a closed shell's last filled and first empty orbitals lay close in energy and were at least partly localised, our DFT code relaxed it in r²SCAN both without spin and as a triplet. For the charge of −1, where they lay 0.06 eV apart, the triplet was then relaxed in VASP too, and there it lies 1.05 eV lower than the closed shell once the spread carriers have moved with the band edges (0.64 eV lower before), and so takes its place. No state with opposed spins and no net moment was sought.", "At a charge of 0 the defect can capture a hole from the valence-band top, which frees 3.79 eV. The atoms then move, by 2.0 amu^½ Å in mass-weighted distance, and give 0.97 eV to phonons, so the emission peaks at 2.81 eV. Of that relaxation, 0.32 eV is the correction for the cell's size, mostly for the ions' polarisation beyond it. The motion and its forces are only those within the cell. By the forces that set off that motion, the phonons' mean energy is 71 meV, and so the Huang–Rhys factor is 14. That makes the band 0.62 eV wide at half its height in the cold, and 0.66 eV at 300 K. The two states' parabolas cross 2.0 eV up, which is the classical barrier to capture without light. Any error in HSE06's gap passes into these energies. Stiff modes rule the phonons' mean energy, so the Huang–Rhys factor is a lower bound. The hole is taken from its band's edge, though by this method it first traps itself in this crystal, by 0.69 eV, which would lower the zero-phonon line by as much. In our tests in GaN, this method's emission peaks were 0.15 to 0.9 eV too low.", "At a charge of −1 the extra electrons spread widely from each of the search's usual starting structures that settled in PBEsol, whose conduction band lies too low. A DX centre isn't ruled out.", "This method gives each carrier all of its band edge's move from r²SCAN to HSE06, or none of it, though a carrier may really take a part. Carriers in a wide orbital are given all of it, which raises the calculated state by 0.4 eV at a charge of −1, and may be too much. So the energy at a charge of −1 turns on that, and isn't settled. That leaves the list of stable charges and the level (0/−1) unsettled.", "At a charge of −1, but for the move of the conduction-band bottom to HSE06's, electrons are bound hardly more deeply than in the perfect crystal, if at all, and may lie on the host. So that charge isn't counted. Whether a charge more negative than 0 is stable isn't known, since that turns on an energy that this method can't give.", "These numbers aren't settled, and are only for information. The charges that came out stable are +1, 0 and −1. With the Fermi level at the valence-band top, the formation energy came out at 6.55 eV at a charge of −1. Counted from the valence-band top, the runs put the level (0/−1) at 4.29 eV.", "Cl₂ and O₂ are taken as no richer than at 1000 K and 1 bar, and all else is at 0 K. With the Fermi level less than 1.52 eV above the valence-band top its energy is below zero, so it would form until it had pushed the Fermi level back. The supercell's shape and volume were held, and the strain around this Cl reaches its images, so the formation energies may be too high or too low.", "Each charge's spin was chosen at a k-point that splits degenerate levels, and in PBEsol unless another came close there or a triplet was run as above, so a higher one may be the true one. Only the nearest neighbours are listed, so longer bonds may be left out. In such a compound of W, HSE06's gap may be too wide as well as too narrow, and the levels' depths err with it. The edges' error also passes into the formation energies of charged states, and of those with a shallow or localised carrier."]}, "run_times": {"this_property": ["Our DFT code, r²SCAN single point, 5 runs: from 10 s (19 atoms, 54 k-points) to 83 s (57 atoms, 1 k-point, spin-polarised) on 4 vCPUs, summing to 4.1 min.", "Our DFT code, HSE06 single point with band energies (19 atoms, 3×3×3 k-mesh, bands at 3 k-points): 98 s on 16 vCPUs (AMD EPYC).", "Our DFT code, r²SCAN single point with band energies (19 atoms, 81 k-points, bands at 4 k-points): 17 s on 4 vCPUs (AMD EPYC).", "Our DFT code, r²SCAN DFPT Γ-point phonons, permittivity and Born charges with their ground state (19 atoms, 54 k-points, further k-points of its own for the field's response): 55 s on 16 vCPUs (AMD EPYC).", "pydefect, finite-size charge corrections, 14 runs: 2 to 4 s each on 4 vCPUs, summing to 41 s.", "Our DFT code, r²SCAN relaxation of a supercell's atoms, to compare its spins, 2 runs (57 atoms, 1 k-point): 4.3 min (4 steps) and 26 min (spin-polarised, 10 steps) on 4 vCPUs (Intel Xeon).", "Its runs, timed or not, include those on the perfect crystal, and any on an element, but not those behind its hull of competing phases."]}}